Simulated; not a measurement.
{"formula": "C19H17NS2", "space_group": "P-1", "property": "relaxed structure and formation energy", "method": {"name": "r²SCAN+rVV10", "program": "dft", "known_error": "On molecular and organic crystals with hydrogen in our tests, none with a Hubbard U, it put 14 formation energies 0.1 eV per atom below their measured enthalpies, and made volumes 5% too small, on average. Its competing phases and elements may have used any of our builds. Put on one zero, their energies agreed within 0.13 meV per atom in nine of ten, but about one magnetic run in fifty ended in another state."}, "notes": ["The hull is built from a list of measured and predicted phases of these elements, in the same method. Most of those were relaxed by a learned potential and then loosely by DFT, which in a few left the potential's cell as it was.", "The formation energy leaves out zero-point energy, which matters with so much hydrogen.", "The cohesive energy is relative to free atoms, and not to free molecules.", "An organic compound can lie far above the hull and still keep, since its bonds change only over high barriers.", "The groups are judged by their atoms' distances, and leave out bonds to metals.", "A label such as C1 counts that element's sites, in the structure's order.", "The formation energy is relative to graphite, H₂ molecules, N₂ molecules and orthorhombic S₈.", "Our list of phases has no other structure of this formula, so none was compared.", "In a crystal of molecules, the gap in r²SCAN+rVV10 was typically 35 to 45% narrower than by G₀W₀ in our tests."], "values": {"formation_energy_eV_per_atom": 0.007, "energy_above_hull_meV_per_atom": 171, "cohesive_energy_eV_per_atom": 5.05, "band_gap_eV": 3.21, "gap_is_direct": false, "least_direct_gap_eV": 3.24, "density_g_per_cm3": 1.38, "volume_Å3_per_atom": 9.99, "magnetic_order": "none", "covalent_groups_of_non_metals_per_formula_unit": {"C19H17NS2": 1}, "dimensions_of_bonding": 0, "is_polar": false, "nearest_neighbours_Å": {"C–H": 1.08, "C–N": 1.33, "C–C": 1.39, "C–S": 1.76}, "neighbours": {"C1, C2, C5, C7, C8, C10, C11, C13, C15, C16, C17, C18 and C19": "1 H at 1.08 to 1.09 Å and 2 C at 1.39 to 1.40 Å (C–C–C 118 to 121°)", "C3 and C14": "2 H at 1.09 to 1.10 Å (109° apart), 1 C at 1.49 to 1.50 Å and 1 S at 1.81 to 1.83 Å (C–C–S 111 to 115°)", "C4 and C9": "1 N at 1.33 to 1.34 Å and 2 C at 1.39 to 1.50 Å", "C6 and C12": "2 C at 1.40 Å (119° apart) and 1 S at 1.76 to 1.77 Å", "H1, H2, H3, H4, H5, H6, H7, H8, H9, H10, H11, H12, H13, H14, H15, H16 and H17": "1 C at 1.08 to 1.10 Å", "N": "2 C at 1.33 and 1.34 Å (119° apart)", "S1 and S2": "2 C at 1.76 to 1.83 Å (102 to 105° apart)"}, "lowest_mixture_of_other_formulas": [{"formula": "CH4", "space_group": "I-43m", "share_of_atoms": 0.417, "formation_energy_eV_per_atom": -0.258, "structure_is_from": "the Materials Project"}, {"formula": "C", "share_of_atoms": 0.404}, {"formula": "(NH4)2S5", "space_group": "P2_1/c", "share_of_atoms": 0.144, "formation_energy_eV_per_atom": -0.3, "structure_is_from": "the Materials Project"}, {"formula": "(NH4)2S", "space_group": "Fm-3m", "share_of_atoms": 0.035, "formation_energy_eV_per_atom": -0.377, "structure_is_from": "OQMD"}], "energy_above_that_mixture_meV_per_atom": 171}, "structure": {"cell": {"a": 8.71, "b": 10.179, "c": 10.097, "alpha": 100.75, "beta": 113.92, "gamma": 98.44}, "sites": [["C", "2i", -0.0104, 0.3788, 0.0937], ["C", "2i", -0.012, 0.4694, 0.2143], ["C", "2i", 0.0394, 0.1076, 0.3327], ["C", "2i", 0.1606, 0.0154, 0.3386], ["C", "2i", 0.1444, 0.3515, 0.1012], ["C", "2i", 0.1417, 0.5323, 0.3453], ["C", "2i", 0.2383, 1.0051, 0.2415], ["C", "2i", 0.2353, 0.1638, 0.7606], ["C", "2i", 0.2966, 0.8621, 0.4532], ["C", "2i", 0.2984, 0.4165, 0.2306], ["C", "2i", 0.2972, 0.5059, 0.3521], ["C", "2i", 0.273, 0.0907, 0.8694], ["C", "2i", 0.3495, 0.9188, 0.2537], ["C", "2i", 0.318, 0.7834, 0.5679], ["C", "2i", 0.38, 0.846, 0.3617], ["C", "2i", 0.3486, 0.2884, 0.7883], ["C", "2i", 0.423, 0.1459, 0.0063], ["C", "2i", 0.4649, 0.7302, 0.9678], ["C", "2i", 0.5003, 0.6586, 0.0773], ["H", "2i", 0.0049, 0.8964, 0.581], ["H", "2i", 0.1026, 0.2148, 0.3503], ["H", "2i", 0.1316, 0.5063, 0.7925], ["H", "2i", 0.1304, 0.6691, 0.0078], ["H", "2i", 0.1456, 0.2819, 0.0063], ["H", "2i", 0.1193, 0.1245, 0.6551], ["H", "2i", 0.2086, 0.0624, 0.1576], ["H", "2i", 0.3165, 0.8466, 0.6673], ["H", "2i", 0.3172, 0.3439, 0.7024], ["H", "2i", 0.3482, 0.6911, 0.862], ["H", "2i", 0.4125, 0.9069, 0.1805], ["H", "2i", 0.4173, 0.5562, 0.4523], ["H", "2i", 0.4116, 0.5627, 0.058], ["H", "2i", 0.4203, 0.3976, 0.2365], ["H", "2i", 0.4677, 0.779, 0.3748], ["H", "2i", 0.4382, 0.7496, 0.6025], ["H", "2i", 0.4531, 0.0901, 0.0915], ["N", "2i", 0.1886, 0.945, 0.4415], ["S", "2i", 0.1314, 0.6369, 0.5009], ["S", "2i", 0.1472, 0.9293, 0.8486]], "relaxed_in": "r²SCAN+rVV10", "before_relaxation": {"source": "a measured one from the Crystallography Open Database", "space_group": "P-1", "cell": {"a": 9.053, "b": 10.165, "c": 10.365, "alpha": 102.37, "beta": 112.93, "gamma": 100.12}, "sites": [["C", "2i", 0.006, 0.3905, 0.1032], ["C", "2i", 0.0082, 0.484, 0.2243], ["C", "2i", 0.0255, 0.0986, 0.331], ["C", "2i", 0.1384, 0.0072, 0.3291], ["C", "2i", 0.1432, 0.3457, 0.1143], ["C", "2i", 0.1482, 0.5296, 0.3583], ["C", "2i", 0.2034, 0.991, 0.226], ["C", "2i", 0.2567, 0.1727, 0.7667], ["C", "2i", 0.2816, 0.8654, 0.4426], ["C", "2i", 0.2833, 0.3922, 0.2483], ["C", "2i", 0.2851, 0.4823, 0.3703], ["C", "2i", 0.2863, 0.1004, 0.8697], ["C", "2i", 0.3115, 0.9093, 0.2354], ["C", "2i", 0.3179, 0.7973, 0.5617], ["C", "2i", 0.3528, 0.8454, 0.3454], ["C", "2i", 0.3744, 0.298, 0.7969], ["C", "2i", 0.4325, 0.1557, 0.0038], ["C", "2i", 0.4522, 0.7199, 0.9682], ["C", "2i", 0.4789, 0.6493, 0.0715], ["H", "2i", 0.0124, 0.9025, 0.586], ["H", "2i", 0.0776, 0.1989, 0.3442], ["H", "2i", 0.0871, 0.4756, 0.7843], ["H", "2i", 0.0944, 0.6395, 0.0012], ["H", "2i", 0.139, 0.2724, 0.0214], ["H", "2i", 0.142, 0.1285, 0.6666], ["H", "2i", 0.1717, 0.048, 0.1388], ["H", "2i", 0.3297, 0.8671, 0.6585], ["H", "2i", 0.3381, 0.3489, 0.708], ["H", "2i", 0.339, 0.6886, 0.8668], ["H", "2i", 0.3633, 0.8958, 0.162], ["H", "2i", 0.3789, 0.5, 0.4746], ["H", "2i", 0.3881, 0.5506, 0.0415], ["H", "2i", 0.3907, 0.3723, 0.2579], ["H", "2i", 0.4248, 0.7788, 0.3532], ["H", "2i", 0.4335, 0.7732, 0.5852], ["H", "2i", 0.4609, 0.105, 0.0839], ["N", "2i", 0.176, 0.9444, 0.4347], ["S", "2i", 0.1466, 0.6421, 0.515], ["S", "2i", 0.1548, 0.9365, 0.8442]]}}, "measured": ["Measured at 150 K: a = 9.053 Å, b = 10.165 Å, c = 10.365 Å, α = 102.37°, β = 112.93° and γ = 100.12° (Tolhurst et al., Acta Crystallographica E, 2001; COD 2200342). The relaxed volume is 5.2% smaller. In the measured cell, the relaxed fractional coordinates put the farthest atom 0.74 Å from its measured place."], "notes_on_the_results": {"notes": ["DFT reaches this structure both by itself and after a learned potential has taken the relaxation's first steps. No distortion of lower symmetry was looked for, except any that an order of spins or orbitals brings, so the crystal may be unstable against one.", "Its volume ends 5% smaller than in the measured structure from which it began. The calculation leaves out thermal and zero-point expansion.", "The strongest bonds, judged by their lengths, form separate C₁₉H₁₇NS₂ groups, and the shortest contact between those is H–H at 2.02 Å. Between atoms other than H it is C–C at 3.31 Å.", "No moments survive from a start with parallel spins.", "The band gap is indirect, from a point near k = (−0.36, 0.19, 0.14) to the zone-boundary point k = (0, 0.5, 0). The least direct gap lies at the zone-boundary point k = (0, 0.5, 0). Here k is in the reciprocal axes of the conventional cell."]}, "run_times": {"relaxation_and_ground_state": ["The learned potential PET-MAD, first guess at the structure, which DFT may not use (78 atoms): 64 s on 4 vCPUs (AMD EPYC).", "r²SCAN+rVV10 single point, 2 runs (78 atoms, 18 k-points, spin-polarised): 27 to 44 s each on 16 vCPUs (Intel Xeon).", "r²SCAN+rVV10 relaxation, 4 runs (78 atoms): from 17 s (18 k-points, 2 steps) to 40 s (18 k-points, 13 steps) on 16 vCPUs, summing to 1.8 min.", "r²SCAN+rVV10 single point with band energies, 3 runs (78 atoms, 18 k-points): from 12 s (bands at 15 k-points) to 29 s (bands at 70 k-points) on 16 vCPUs (AMD EPYC), summing to 66 s.", "Together these used 70 vCPU-minutes."]}}